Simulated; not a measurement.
{"formula": "Li2PaNpO6", "space_group": "R-3", "property": "Bader charges", "method": {"name": "r²SCAN, with Bader's analysis of the density", "program": "our DFT code", "known_error": "In our tests on over 100 crystals, our DFT code's and VASP's mean charges of an element differed by 0.01 e in the median, and by about 0.3 e at most, in perchlorates, where our DFT code's match a calculation with all the electrons."}, "notes": ["A Bader charge is not an oxidation state: in a salt it's usually smaller, and in an alloy it also counts how the atoms share the space.", "Our own script averages the atoms' charges, and gives any maximum of the density on a bond between two like atoms of a non-metal or metalloid to those atoms.", "The values leave out spin–orbit coupling.", "The remaining notes are on the crystal's structure and ground state.", "Few compounds of Pa have been made, so a missing competing phase is likelier than usual.", "A partly filled 5f shell has several states in r²SCAN, and a calculation can end in one that is up to 0.1 eV per atom above the lowest, with another gap and another ranking of the magnetic orders.", "The ground state's moments on neptunium are the spins alone, without the orbital moments that spin–orbit coupling brings. The real moments on neptunium, and their order, may be quite different, or they may vanish.", "r²SCAN puts the filled 5f levels of neptunium too high and the empty ones too low, so the real gap may be much wider than r²SCAN's, as it was by 1.5 to 2 eV in our tests of three dioxides.", "The ground state's two gaps alone don't show whether spin–orbit coupling has inverted the bands.", "With spin–orbit coupling a gap in r²SCAN is usually too narrow, unless the bands are inverted, so it needn't be nearer the real one than the gap without.", "r²SCAN can choose the wrong magnetic order, or give one to a crystal that really has none."], "caution": "The crystal's structure or ground state is in some doubt; see the notes after the results.", "structure": {"cell": {"a": 5.399, "c": 15.35}, "sites": [["Li", "6c", 0, 0, 0.225], ["Pa", "3a", 0, 0, 0], ["Np", "3b", 0, 0, 0.5], ["O", "18f", 0.0032, 0.3555, 0.7534]], "relaxed_in": "r²SCAN", "starting_structure": "a calculated one from the Alexandria database"}, "values": {"mean_charges_e": {"Li": 0.9, "Pa": 3.0, "Np": 2.71, "O": -1.25}, "mean_basin_volumes_Å3": {"Li": 3.3, "Pa": 15.8, "Np": 15.0, "O": 15.3}}, "ground_state": {"method": "r²SCAN", "program": "our DFT code", "energy_above_hull_meV_per_atom": 68, "magnetic_order": "ferromagnetic", "kind_of_order_is_decided_in_this_method": false}, "notes_on_the_results": {"notes": ["The remaining notes are on the crystal's structure and ground state.", "The magnetic order is undecided, since the lowest states are too close to rank with confidence.", "The gap depends on the order: in r²SCAN and on the same k-points, another state, with opposed spins and no net moment, has a gap that is 0.12 eV wider."]}, "run_times": {"this_property": ["Our DFT code, r²SCAN single point with Bader charges (10 atoms, 400 k-points, spin-polarised): 25 s on 16 vCPUs (Intel Xeon)."]}}